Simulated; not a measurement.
{"formula": "VRu2Be", "space_group": "P4/mmm", "property": "plasma frequency and Fermi velocity", "method": {"name": "r²SCAN", "program": "The DFT code and BoltzTraP2 26.3.1", "known_error": "In our tests on 28 metals, its plasma frequencies missed the measured ones by 13% in the median and were mostly too high, most of all in the magnets Fe and FeSn, at 1.7 and 2.6 times the measured."}, "notes": ["BoltzTraP2 interpolated the bands from 354 irreducible k-points. The sums over the Fermi surface are at 300 K, without spin–orbit coupling. The plasma frequency is Drude's, unscreened. All electrons are taken to have one mean free path λ, which isn't calculated. Correlations that make electrons heavier are left out."], "values": {"plasma_frequency_eV": 5.33, "rms_fermi_velocity_1e5_m_per_s": 5.14, "resistivity_times_mean_free_path_1e-16_ohm_m2": 10.1, "lowest_plasma_frequency_eV": 4.04, "highest_plasma_frequency_eV": 5.87, "resistivity_times_mean_free_path_along_best_axis_1e-16_ohm_m2": 8.83, "resistivity_times_mean_free_path_along_worst_axis_1e-16_ohm_m2": 14.0}, "structure": {"cell": {"a": 2.923, "c": 5.639}, "sites": [["V", "1a", 0, 0, 0], ["Ru", "2h", 0.5, 0.5, 0.2621], ["Be", "1b", 0, 0, 0.5]], "relaxed_in": "r²SCAN", "starting_structure": "a calculated one from the Open Quantum Materials Database"}, "ground_state": {"method": "r²SCAN", "program": "dft", "energy_above_hull_meV_per_atom": 0, "magnetic_order": "none"}, "notes_on_the_results": {"notes": ["The plasma frequency is 5.87 eV in the ab plane and 4.04 along c, with a root mean square of 5.33. On their own k-mesh, these sums have 0.50 states per eV and atom at the Fermi level.", "The resistivity times λ is 8.83 × 10⁻¹⁶ Ω m² in the ab plane and 14.0 along c, with a harmonic mean of 10.1."]}, "run_times": {"this_property": ["r²SCAN single point with band energies, 3 runs (4 atoms, 968 k-points): from 5 s (bands at 147 k-points) to 10 s (bands at 354 k-points) on 4 vCPUs (Intel Xeon), summing to 22 s.", "BoltzTraP2, band interpolation and Boltzmann transport, 2 runs (4 atoms, 6 bands): 13 s (354 irreducible k-points) and 14 s (147 irreducible k-points) on 4 vCPUs (Intel Xeon).", "Together these used 3.3 vCPU-minutes."]}}